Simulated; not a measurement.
{"formula": "Ru5PdGa6", "space_group": "Immm", "property": "relaxed structure and formation energy", "method": {"name": "r²SCAN", "program": "dft", "known_error": "On alloys and other crystals with few anions or none in our tests, it missed measured formation enthalpies by 0.05 eV per atom and volumes by 1.5% on average. Its competing phases and elements may have used any of our builds. Put on one zero, their energies agreed within 0.13 meV per atom in nine of ten, but about one magnetic run in fifty ended in another state."}, "notes": ["A learned potential took the relaxation's first steps, and DFT finished it. No distortion of lower symmetry was looked for, except any that an order of spins or orbitals brings, so the crystal may be unstable against one.", "The hull is built from a list of measured and predicted phases of these elements, in the same method. Most of those were relaxed by a learned potential and then loosely by DFT, which in a few left the potential's cell as it was.", "In our tests the cohesive energies of 22 transition metals missed by 0.4 eV per atom on average, and a compound carries its elements' errors in proportion.", "The states at the Fermi level are averaged over about 0.1 eV.", "A label such as Ru1 counts that element's sites, in the structure's order.", "The formation energy is relative to hcp Ru, fcc Pd (ferromagnetic in r²SCAN, unlike the real metal; the moments lower that metal by about 10 meV per Pd atom) and α-Ga.", "Our list of phases has no other structure of this formula, so none was compared."], "structure": {"cell": {"a": 4.247, "b": 6.026, "c": 12.739}, "sites": [["Ru", "2a", 0, 0, 0], ["Ru", "4i", 0, 0, 0.3417], ["Ru", "4j", 0.5, 0, 0.1695], ["Pd", "2d", 0.5, 0, 0.5], ["Ga", "4h", 0, 0.2628, 0.5], ["Ga", "8l", 0, 0.2435, 0.1703]], "relaxed_in": "r²SCAN", "before_relaxation": {"source": "a calculated one from the Alexandria database", "space_group": "Immm", "cell": {"a": 4.292, "b": 6.089, "c": 12.881}, "sites": [["Ru", "2a", 0, 0, 0], ["Ru", "4i", 0, 0, 0.3416], ["Ru", "4j", 0.5, 0, 0.1696], ["Pd", "2d", 0.5, 0, 0.5], ["Ga", "4h", 0, 0.2624, 0.5], ["Ga", "8l", 0, 0.2438, 0.1701]]}}, "values": {"formation_energy_eV_per_atom": -0.411, "energy_above_hull_meV_per_atom": 1, "cohesive_energy_eV_per_atom": 4.8, "band_gap_eV": 0.0, "states_at_fermi_level_per_eV_per_atom": 0.45, "unenhanced_sommerfeld_coefficient_mJ_per_K2_per_mol_of_atoms": 1.07, "density_g_per_cm3": 10.5, "volume_Å3_per_atom": 13.58, "magnetic_order": "none", "dimensions_of_bonding": 3, "is_polar": false, "nearest_neighbours_Å": {"Ru–Ga": 2.56, "Pd–Ga": 2.65}, "neighbours": {"Ru1": "8 Ga (4 at 2.56 and 4 at 2.62 Å), 2 Pd at 3.01 Å and 4 Ru at 3.03 Å", "Ru2": "8 Ga (2 at 2.56 and 6 at 2.63 Å), 2 Pd at 2.93 Å and 4 Ru (2 at 3.02 and 2 at 3.05 Å)", "Ru3": "8 Ga (2 at 2.56, 4 at 2.58 and 2 at 2.59 Å) and 6 Ru (2 at 3.02, 2 at 3.03 and 2 at 3.05 Å)", "Pd": "8 Ga (4 at 2.65 and 4 at 2.66 Å) and 6 Ru (4 at 2.93 and 2 at 3.01 Å)", "Ga1": "6 Ru (4 at 2.56 and 2 at 2.59 Å), 2 Pd at 2.65 Å and 5 Ga (1 at 2.86 and 4 at 3.04 Å)", "Ga2": "7 Ru at 2.56 to 2.63 Å, 1 Pd at 2.66 Å and 6 Ga at 2.93 to 3.09 Å"}, "lowest_mixture_of_other_formulas": [{"formula": "Ru2PdGa3", "space_group": "Cmmm", "share_of_atoms": 0.5, "formation_energy_eV_per_atom": -0.494, "structure_is_by_analogy": true}, {"formula": "RuGa2", "space_group": "Fddd", "share_of_atoms": 0.375, "formation_energy_eV_per_atom": -0.439, "structure_is_from": "the Materials Project"}, {"formula": "Ru", "share_of_atoms": 0.125}], "energy_above_that_mixture_meV_per_atom": 1}, "notes_on_the_results": {"notes": ["The relaxed crystal is itself among the listed phases, one from Alexandria.", "No lower state came from starting with parallel spins."]}, "run_times": {"relaxation_and_ground_state": ["The learned potential PET-MAD, first guess at the structure, which DFT may not use (12 atoms): 12 s on 4 vCPUs (AMD EPYC).", "r²SCAN single point, 5 runs (12 atoms): from 12 s (192 k-points, light settings) to 31 s (540 k-points) on 4 vCPUs (AMD EPYC), summing to 1.7 min.", "r²SCAN relaxation (12 atoms, 240 k-points, 4 steps): 13 s on 16 vCPUs (AMD EPYC).", "r²SCAN single point with band energies (12 atoms, 243 k-points, bands at 210 k-points): 18 s on 16 vCPUs (AMD EPYC).", "Together these used 16 vCPU-minutes."]}}